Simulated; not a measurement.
{"formula": "CaAl2SiO6", "space_group": "P2/c", "property": "electric field gradients and quadrupole couplings", "method": {"name": "r²SCAN", "program": "dft", "known_error": "In our tests on 74 crystals, 83 quadrupole couplings of various elements lay typically 10% from the measured ones, and within 25% four times in five, though small ones can be far off."}, "notes": ["The gradients are for atoms at rest. Vzz is the tensor's principal value of largest size. A coupling is the size of eQVzz/h, for the isotope's tabulated quadrupole moment Q (Stone, IAEA, INDC(NDS)-0833, 2021). A site's number counts its element's sites in the structure's order.", "The remaining notes are on the crystal's structure and ground state.", "The gap in r²SCAN is typically 20 to 30% too narrow, by our tests."], "structure": {"cell": {"a": 5.275, "b": 8.659, "c": 9.599, "beta": 105.65}, "sites": [["Ca", "2e", 0, 0.0575, 0.25], ["Ca", "2f", 0.5, 0.4356, 0.25], ["Al", "2e", 0, 0.6611, 0.25], ["Al", "2f", 0.5, 0.8443, 0.25], ["Al", "4g", 0.3231, 0.1529, 0.0341], ["Si", "4g", 0.1745, 0.3475, 0.4576], ["O", "4g", 0.1185, 0.2759, 0.1046], ["O", "4g", 0.1949, 0.4872, 0.8825], ["O", "4g", 0.2323, 0.1776, 0.8464], ["O", "4g", 0.2638, 0.342, 0.6356], ["O", "4g", 0.303, 0.0212, 0.6164], ["O", "4g", 0.3665, 0.2356, 0.3938]], "relaxed_in": "r²SCAN", "starting_structure": "a calculated one from the Open Quantum Materials Database"}, "values": {"sites": {"Ca1": {"Vzz_1e21_V_per_m2": 4.25, "asymmetry": 0.16, "isotope": "43Ca", "quadrupole_coupling_size_MHz": 4.19, "highest_NQR_line_MHz": 0.895}, "Ca2": {"Vzz_1e21_V_per_m2": 3.3, "asymmetry": 0.06, "isotope": "43Ca", "quadrupole_coupling_size_MHz": 3.25, "highest_NQR_line_MHz": 0.697}, "Al1": {"Vzz_1e21_V_per_m2": 1.46, "asymmetry": 0.14, "Vzz_axis": "towards a neighbouring O", "isotope": "27Al", "quadrupole_coupling_size_MHz": 5.18, "highest_NQR_line_MHz": 1.55}, "Al2": {"Vzz_1e21_V_per_m2": 1.47, "asymmetry": 0.53, "Vzz_axis": "along b", "isotope": "27Al", "quadrupole_coupling_size_MHz": 5.22, "highest_NQR_line_MHz": 1.49}, "Al3": {"Vzz_1e21_V_per_m2": -2.81, "asymmetry": 0.42, "Vzz_axis": "at 19° to its shortest bond (to O)", "isotope": "27Al", "quadrupole_coupling_size_MHz": 9.97, "highest_NQR_line_MHz": 2.9}, "Si": {"Vzz_1e21_V_per_m2": -1.58, "asymmetry": 0.53}, "O1": {"Vzz_1e21_V_per_m2": 5.43, "asymmetry": 0.33, "isotope": "17O", "quadrupole_coupling_size_MHz": 3.36, "highest_NQR_line_MHz": 0.988}, "O2": {"Vzz_1e21_V_per_m2": 6.82, "asymmetry": 0.19, "isotope": "17O", "quadrupole_coupling_size_MHz": 4.22, "highest_NQR_line_MHz": 1.26}, "O3": {"Vzz_1e21_V_per_m2": -3.82, "asymmetry": 0.15, "isotope": "17O", "quadrupole_coupling_size_MHz": 2.37, "highest_NQR_line_MHz": 0.707}, "O4": {"Vzz_1e21_V_per_m2": 5.35, "asymmetry": 0.59, "isotope": "17O", "quadrupole_coupling_size_MHz": 3.31, "highest_NQR_line_MHz": 0.937}, "O5": {"Vzz_1e21_V_per_m2": 3.92, "asymmetry": 0.37, "isotope": "17O", "quadrupole_coupling_size_MHz": 2.42, "highest_NQR_line_MHz": 0.709}, "O6": {"Vzz_1e21_V_per_m2": 5.41, "asymmetry": 0.38, "isotope": "17O", "quadrupole_coupling_size_MHz": 3.35, "highest_NQR_line_MHz": 0.978}}}, "ground_state": {"method": "r²SCAN", "program": "dft", "energy_above_hull_meV_per_atom": 21, "magnetic_order": "none"}, "notes_on_the_results": {"notes": ["By Löwdin's projections, Al1's p orbital along the axis of Vzz holds 0.40 electrons, and the two across it 0.42 each on average; Al2's p orbital along the axis of Vzz holds 0.40 electrons, and the two across it 0.42 each on average; Al3's p orbital along the axis of Vzz holds 0.41 electrons, and the two across it 0.40 each on average. These counts move charge from anions to cations, so they compare only between sites with like neighbours, and to about 0.03 electron. In our tests an imbalance of under 0.2 electron followed the gradient poorly."]}, "run_times": {"this_property": ["r²SCAN single point with electric field gradients (40 atoms, 90 k-points): 16 s on 16 vCPUs (Intel Xeon).", "r²SCAN single point (40 atoms, 90 k-points): 20 s on 16 vCPUs (AMD EPYC).", "Together these used 9.6 vCPU-minutes."]}}